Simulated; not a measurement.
{"formula": "Ba2IrO5", "space_group": "Pnma", "property": "refractive index and optical absorption", "method": {"name": "r²SCAN by independent particles, moved to HSE06's gap, without excitons, local fields, phonons or spin–orbit coupling", "program": "dft", "known_error": "We have no test on magnets, and in our tests on 54 other crystals with direct gaps over 1.2 eV, it missed the refractive index measured below the gap by 3% on average."}, "notes": ["Spin–orbit coupling, which is left out, may change the gap and this spectrum.", "The onsets share the error of HSE06's gap. In our one test on a magnet of a 4d or 5d metal HSE06's gap was about 2 eV wider than the measured one, and in 44 magnetic insulators of 3d metals it missed by 0.7 eV on average.", "Coordinates of k are in the reciprocal axes of the conventional cell.", "The remaining notes are on the crystal's structure and ground state.", "With spin–orbit coupling a gap in r²SCAN is usually too narrow, so it needn't be nearer the real one than the gap without.", "The magnetic orders were compared without spin–orbit coupling, which is strong on Ir, and can change which is lowest.", "r²SCAN can choose the wrong magnetic order, or give one to a crystal that really has none."], "caution": "Some of these results are doubtful; see the notes after them.", "values": {"refractive_index_at_long_wavelengths": 2.45, "electronic_permittivity": 6.03, "refractive_index_at_589_nm": 2.97, "refractive_index_at_589_nm_by_polarisation": {"along a": 3.01, "along b": 3.04, "along c": 2.85}, "birefringence_at_long_wavelengths": 0.051, "birefringence_at_589_nm": 0.189, "abbe_number": null, "onset_of_direct_absorption_at_1_per_μm_eV": 2.2, "onset_above_band_gap_eV": 0.19, "onset_of_direct_absorption_at_10_per_μm_eV": 2.33, "direct_absorption_at_589_nm_per_μm": 0.33, "efficiency_of_an_ideal_solar_cell_0.5_μm_thick_by_direct_absorption_percent": 17.7}, "structure": {"cell": {"a": 7.348, "b": 5.684, "c": 11.553}, "sites": [["Ba", "4c", 0.0165, 0.25, 0.2128], ["Ba", "4c", 0.3358, 0.25, 0.9202], ["Ir", "4c", 0.3307, 0.25, 0.5637], ["O", "4a", 0, 0, 0], ["O", "4c", 0.2077, 0.25, 0.4127], ["O", "4c", 0.4752, 0.25, 0.6985], ["O", "8d", 0.1803, 0.0092, 0.6182]], "relaxed_in": "r²SCAN", "starting_structure": "a calculated one from the Alexandria database"}, "ground_state": {"method": "r²SCAN", "program": "dft", "energy_above_hull_meV_per_atom": 0, "magnetic_order": "antiferromagnetic"}, "notes_on_the_results": {"notes": ["Every transition is moved up by 1.18 eV, which makes the least direct gap 2.08 eV, as in HSE06. The band gap in HSE06 is 2.01 eV, and without phonons nothing is absorbed between the two.", "The transition across r²SCAN's least direct gap, at the zone-boundary point k = (0, 0, 0.5), is forbidden or nearly so: its Kane energy 2|p|²/m is under 0.01 eV. The first transition at that point whose mean Kane energy is 1 eV or more lies 1.71 eV higher.", "The polarisations' onsets lie close together: their spread, from where one reaches 1 per μm to where all do, is 0.03 eV.", "Up to 9 eV, the mean ε₂, smoothed, has peaks of 7.3 at 2.5 eV, 9.5 at 3.8 eV, 3.4 at 6.7 eV and 7.5 at 8.0 eV.", "Light of 589 nm lies above the direct gap, so the index there is the real part of a complex one, which we haven't tested and which can change fast with the wavelength. The mean index rises by 0.1615 from 656 to 486 nm, for an Abbe number of 12.2, which doesn't count, since the crystal absorbs at or near those wavelengths.", "Sunlight (AM1.5G) offers 14.4 mA/cm² above the band gap of 2.01 eV, of which a film 500 nm thick on a mirror, with no reflection at its front, absorbs 11.3 by direct transitions. With only the radiative loss of a perfect absorber with that gap, a film's efficiency would be 17.7%. That is as uncertain as the absorption near the edge.", "The shift exceeds the gap that it corrects, so the strength of the absorption near the edge is uncertain. Where that absorption is strong, the index is uncertain too, even at long wavelengths. In a magnet one shift for all transitions is crude, and those within an ion's own shell, which colour many such crystals, are missing. If p, d or f levels of Ir form a band edge, spin–orbit coupling mixes them, which can brighten a weak or forbidden transition, though not one that parity forbids.", "The remaining notes are on the crystal's structure and ground state.", "The ground state's band edges weren't searched for again with spin–orbit coupling, so its gap with that may be too wide.", "Without a U, the gap in r²SCAN of a compound with moments on an open d shell can be several times too narrow."]}, "run_times": {"this_property": ["HSE06 single point with band energies (32 atoms, 18 k-points, bands at 5 k-points, spin-polarised): 2.1 min on 16 vCPUs (AMD EPYC).", "r²SCAN single point with independent-particle optics, 2 runs (32 atoms, 80 k-points, spin-polarised): 2.0 min (1 k-point for the optics, 102 empty bands) and 36 min (161 empty bands) on 16 vCPUs (AMD EPYC).", "Together these used 11 vCPU-hours."]}}